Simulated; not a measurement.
{"series": "Ni adatoms on bare faces of compounds and semiconductors", "what_changes": "the substrate", "about": "These values are gathered from the members' own records, and the series may have further members that aren't given here. A pair of members is compared in the methods that have both. The methods disagree on it if two put it in opposite orders, each by more than any stated margin, and it's otherwise too close to tell if one is within that margin. Signs are counted likewise. A percentage is null where the mean size is within the margin. Agreement between methods doesn't show that they're right.", "quantities": [{"quantity": "barrier for hopping, in the easiest direction, in eV", "methods_and_checks": ["Plane-wave PAW in the DFT code. Sites and paths were searched on a learned potential that was corrected to each member's first method, and were converged in every semilocal one, while any hybrid's values are single points. A barrier for hopping is the highest saddle on the lowest route that was found from the adatom's lowest site to a copy of it, less that site's energy. On flat faces, mostly of metals, r²SCAN+rVV10's barriers have a median error of 26% against 87 measurements, which misses our mark of 20%. Only 9 of them weren't on metals."], "members": [{"member": "bare AlN(10-10)", "note": "Its own record lists a doubt.", "r²SCAN+rVV10": 0.317, "rev-vdW-DF2": 0.378, "PBEsol": 0.197, "HSE06": 0.301}, {"member": "bare CoSi₂(111), ending in a Si–Co–Si trilayer", "note": "Its own record lists a doubt.", "r²SCAN+rVV10": 1.882, "rev-vdW-DF2": 1.651, "RPBE": 1.602}, {"member": "bare InP(110)", "note": "Its own record lists a doubt, and the adatom is only metastable on the surface.", "r²SCAN+rVV10": 0.563, "rev-vdW-DF2": 0.447, "PBEsol": 0.56, "HSE06": 0.555}, {"member": "bare MgO(100)", "note": "Its own record lists a doubt.", "r²SCAN+rVV10": 0.337, "rev-vdW-DF2": 0.801, "HSE06": 0.267}, {"member": "bare NiAl(110)", "note": "Its own record lists a doubt.", "r²SCAN+rVV10": 0.422, "rev-vdW-DF2": 0.418, "RPBE": 0.374}, {"member": "bare NiSi(010), in the setting Pnma, whose b is the shortest axis", "note": "Its own record lists a doubt.", "r²SCAN+rVV10": 1.276, "rev-vdW-DF2": 1.037, "RPBE": 0.976}, {"member": "bare RuO₂(110)", "note": "Its own record lists a doubt.", "rev-vdW-DF2": 0.37, "r²SCAN+rVV10": 0.326, "RPBE": 0.373}, {"member": "bare TaC(100)", "note": "Its own record lists a doubt.", "r²SCAN+rVV10": 0.247, "rev-vdW-DF2": 0.291, "RPBE": 0.305}, {"member": "bare TiC(100)", "note": "Its own record lists a doubt.", "r²SCAN+rVV10": 0.156, "rev-vdW-DF2": 0.104, "RPBE": 0.107}, {"member": "bare TiN(100)", "note": "Its own record lists a doubt.", "r²SCAN+rVV10": 0.468, "rev-vdW-DF2": 0.403, "RPBE": 0.416}, {"member": "bare TiN(111), ending in Ti", "note": "Its own record lists a doubt.", "rev-vdW-DF2": 0.165, "r²SCAN+rVV10": 0.138, "RPBE": 0.134}, {"member": "bare WC(0001), ending in W", "note": "Its own record lists a doubt.", "r²SCAN+rVV10": 0.376, "rev-vdW-DF2": 0.45, "RPBE": 0.42}, {"member": "bare ZrN(100)", "note": "Its own record lists a doubt.", "r²SCAN+rVV10": 0.802, "rev-vdW-DF2": 0.596, "RPBE": 0.503}, {"member": "bare cubic TaN(100), distorted", "note": "Its own record lists a doubt, and the adatom is only metastable on the surface.", "rev-vdW-DF2": 0.491, "r²SCAN+rVV10": 0.691}, {"member": "bare monoclinic HfO₂(-111)", "note": "Its own record lists a doubt.", "r²SCAN+rVV10": 1.143, "rev-vdW-DF2": 1.001, "PBEsol": 1.361, "HSE06": 0.596}, {"member": "bare monoclinic ZrO₂(-111)", "note": "Its own record lists a doubt.", "r²SCAN+rVV10": 1.232, "rev-vdW-DF2": 1.1, "PBEsol": 1.449, "HSE06": 0.737}, {"member": "bare tetragonal W₂N(001), of the β-Mo₂N type", "note": "Its own record lists a doubt, and the adatom is only metastable on the surface. A rearranged structure has an adsorption energy of -4.88 eV in rev-vdW-DF2.", "rev-vdW-DF2": 1.063, "r²SCAN+rVV10": 1.131, "RPBE": 1.037}, {"member": "bare wurtzite ZnO(10-10)", "note": "Its own record lists a doubt, and the adatom is only metastable on the surface. A rearranged structure has an adsorption energy of -2.86 eV in r²SCAN+rVV10.", "r²SCAN+rVV10": 0.314, "rev-vdW-DF2": 0.404, "PBEsol": 0.529, "HSE06": 0.221}, {"member": "bare α-Al₂O₃(0001)", "note": "Its own record lists a doubt.", "r²SCAN+rVV10": 0.433, "rev-vdW-DF2": 0.393, "PBEsol": 0.389, "HSE06": 0.332}, {"member": "bare β-Mo₂N(001)", "note": "Its own record lists a doubt.", "rev-vdW-DF2": 0.942, "r²SCAN+rVV10": 1.01, "RPBE": 0.886}, {"member": "bare β-Si₃N₄(0001)", "note": "Its own record lists a doubt.", "r²SCAN+rVV10": 1.362, "rev-vdW-DF2": 1.551, "PBEsol": 1.774, "HSE06": 1.09}, {"member": "bare θ-TaN(0001), ending in Ta", "note": "Its own record lists a doubt.", "rev-vdW-DF2": 0.354, "r²SCAN+rVV10": 0.274, "RPBE": 0.308}], "agreement": {"margin": 0.02, "all methods": {"on_each_member's_sign": {"agree": 22, "disagree": 0}, "on_each_pair's_order": {"agree": 201, "disagree": 15, "too_close_to_tell": 15}}, "rev-vdW-DF2 against r²SCAN+rVV10": {"on_each_member's_sign": {"agree": 22, "disagree": 0}, "on_each_pair's_order": {"agree": 203, "disagree": 12, "too_close_to_tell": 16}, "mean_difference": -0.0223, "mean_absolute_difference_as_percent_of_the_mean_size": 17.7, "mean_absolute_difference_in_changes_between_members_as_percent_of_their_mean_size": 32.5}, "RPBE against r²SCAN+rVV10": {"on_each_member's_sign": {"agree": 13, "disagree": 0}, "on_each_pair's_order": {"agree": 72, "disagree": 2, "too_close_to_tell": 4}, "mean_difference": -0.0821, "mean_absolute_difference_as_percent_of_the_mean_size": 16.8, "mean_absolute_difference_in_changes_between_members_as_percent_of_their_mean_size": 25.5}, "HSE06 against r²SCAN+rVV10": {"on_each_member's_sign": {"agree": 8, "disagree": 0}, "on_each_pair's_order": {"agree": 26, "disagree": 0, "too_close_to_tell": 2}, "mean_difference": -0.2, "mean_absolute_difference_as_percent_of_the_mean_size": 28.1, "mean_absolute_difference_in_changes_between_members_as_percent_of_their_mean_size": 46.9}, "PBEsol against r²SCAN+rVV10": {"on_each_member's_sign": {"agree": 7, "disagree": 0}, "on_each_pair's_order": {"agree": 19, "disagree": 1, "too_close_to_tell": 1}, "mean_difference": 0.128, "mean_absolute_difference_as_percent_of_the_mean_size": 22.9, "mean_absolute_difference_in_changes_between_members_as_percent_of_their_mean_size": 41.2}}}, {"quantity": "barrier for hopping, in any other direction, in eV", "methods_and_checks": ["Plane-wave PAW in the DFT code. Sites and paths were searched on a learned potential that was corrected to each member's first method, and were converged in every semilocal one, while any hybrid's values are single points. A barrier for hopping is the highest saddle on the lowest route that was found from the adatom's lowest site to a copy of it, less that site's energy. On flat faces, mostly of metals, r²SCAN+rVV10's barriers have a median error of 26% against 87 measurements, which misses our mark of 20%. Only 9 of them weren't on metals."], "members": [{"member": "bare AlN(10-10)", "note": "Its own record lists a doubt.", "r²SCAN+rVV10": 1.475, "rev-vdW-DF2": 1.516, "PBEsol": 1.541, "HSE06": 1.332}, {"member": "bare GaN(10-10)", "note": "Its own record lists a doubt.", "r²SCAN+rVV10": 1.362, "rev-vdW-DF2": 1.49, "PBEsol": 1.44, "HSE06": 1.345}, {"member": "bare InP(110)", "note": "Its own record lists a doubt, and the adatom is only metastable on the surface.", "r²SCAN+rVV10": 1.486, "rev-vdW-DF2": 1.333, "PBEsol": 1.653, "HSE06": 1.067}, {"member": "bare NiSi(010), in the setting Pnma, whose b is the shortest axis", "note": "Its own record lists a doubt.", "r²SCAN+rVV10": 2.328, "rev-vdW-DF2": 2.103, "RPBE": 2.019}, {"member": "bare RuO₂(110)", "note": "Its own record lists a doubt.", "rev-vdW-DF2": 1.433, "RPBE": 1.304}, {"member": "bare cubic TaN(100), distorted", "note": "Its own record lists a doubt, and the adatom is only metastable on the surface.", "rev-vdW-DF2": 0.605, "r²SCAN+rVV10": 0.691}, {"member": "bare monoclinic HfO₂(-111)", "note": "Its own record lists a doubt.", "r²SCAN+rVV10": 1.349, "rev-vdW-DF2": 1.094, "PBEsol": 1.384, "HSE06": 1.165}, {"member": "bare monoclinic ZrO₂(-111)", "note": "Its own record lists a doubt.", "r²SCAN+rVV10": 1.373, "rev-vdW-DF2": 1.144, "PBEsol": 1.479, "HSE06": 1.212}, {"member": "bare tetragonal W₂N(001), of the β-Mo₂N type", "note": "Its own record lists a doubt, and the adatom is only metastable on the surface. A rearranged structure has an adsorption energy of -4.88 eV in rev-vdW-DF2.", "rev-vdW-DF2": 1.108, "r²SCAN+rVV10": 1.131, "RPBE": 1.08}, {"member": "bare wurtzite ZnO(10-10)", "note": "Its own record lists a doubt, and the adatom is only metastable on the surface. A rearranged structure has an adsorption energy of -2.86 eV in r²SCAN+rVV10.", "r²SCAN+rVV10": 1.319, "rev-vdW-DF2": 1.449, "PBEsol": 1.316, "HSE06": 1.268}, {"member": "bare β-Mo₂N(001)", "note": "Its own record lists a doubt.", "rev-vdW-DF2": 0.955, "r²SCAN+rVV10": 1.01, "RPBE": 0.899}], "agreement": {"margin": 0.02, "all methods": {"on_each_member's_sign": {"agree": 11, "disagree": 0}, "on_each_pair's_order": {"agree": 37, "disagree": 8, "too_close_to_tell": 3}}, "r²SCAN+rVV10 against rev-vdW-DF2": {"on_each_member's_sign": {"agree": 10, "disagree": 0}, "on_each_pair's_order": {"agree": 37, "disagree": 4, "too_close_to_tell": 4}, "mean_difference": 0.0727, "mean_absolute_difference_as_percent_of_the_mean_size": 10.4, "mean_absolute_difference_in_changes_between_members_as_percent_of_their_mean_size": 37.4}, "PBEsol against rev-vdW-DF2": {"on_each_member's_sign": {"agree": 6, "disagree": 0}, "on_each_pair's_order": {"agree": 9, "disagree": 6}, "mean_difference": 0.131, "mean_absolute_difference_as_percent_of_the_mean_size": 14.4, "mean_absolute_difference_in_changes_between_members_as_percent_of_their_mean_size": 113.8}, "HSE06 against rev-vdW-DF2": {"on_each_member's_sign": {"agree": 6, "disagree": 0}, "on_each_pair's_order": {"agree": 12, "disagree": 2, "too_close_to_tell": 1}, "mean_difference": -0.106, "mean_absolute_difference_as_percent_of_the_mean_size": 11.4, "mean_absolute_difference_in_changes_between_members_as_percent_of_their_mean_size": 75.9}, "RPBE against rev-vdW-DF2": {"on_each_member's_sign": {"agree": 4, "disagree": 0}, "on_each_pair's_order": {"agree": 6, "disagree": 0}, "mean_difference": -0.0743, "mean_absolute_difference_as_percent_of_the_mean_size": 5.3, "mean_absolute_difference_in_changes_between_members_as_percent_of_their_mean_size": 8.8}}}, {"quantity": "adsorption energy, in eV", "methods_and_checks": ["Plane-wave PAW in the DFT code. Sites and paths were searched on a learned potential that was corrected to each member's first method, and were converged in every semilocal one, while any hybrid's values are single points. An adsorption energy is from the clean slab and the free atom, and is negative where the atom binds. Against 26 measured adsorption energies of metal atoms, nearly all on metals, r²SCAN+rVV10's median error is 26% (0.53 eV; always guessing the measured median gives 15%), and it binds too strongly in 21. That misses our mark of 10%."], "members": [{"member": "bare AlN(10-10)", "note": "Its own record lists a doubt.", "r²SCAN+rVV10": -2.839, "rev-vdW-DF2": -3.012, "PBEsol": -3.338, "HSE06+D3(BJ)": -2.482}, {"member": "bare C54-TiSi₂(001)", "note": "Its own record lists a doubt, and the adatom is only metastable on the surface. A rearranged structure has an adsorption energy of -7.23 eV in r²SCAN+rVV10.", "r²SCAN+rVV10": -5.553, "rev-vdW-DF2": -5.319, "RPBE": -4.011}, {"member": "bare CoSi₂(111), ending in a Si–Co–Si trilayer", "note": "Its own record lists a doubt.", "r²SCAN+rVV10": -5.747, "rev-vdW-DF2": -5.643, "RPBE": -5.018}, {"member": "bare GaAs(110)", "note": "Its own record lists a doubt, and the adatom is only metastable on the surface. A rearranged structure has an adsorption energy of -3.72 eV in r²SCAN+rVV10.", "r²SCAN+rVV10": -2.601, "rev-vdW-DF2": -2.936, "HSE06+D3(BJ)": -1.856}, {"member": "bare GaN(10-10)", "note": "Its own record lists a doubt.", "r²SCAN+rVV10": -2.781, "rev-vdW-DF2": -3.026, "PBEsol": -3.27, "HSE06+D3(BJ)": -2.474}, {"member": "bare Ge(100), with buckled dimers (p(2×2))", "note": "Its own record lists a doubt, and the adatom is only metastable on the surface. A rearranged structure has an adsorption energy of -4.80 eV in r²SCAN+rVV10.", "r²SCAN+rVV10": -4.013, "rev-vdW-DF2": -4.341, "PBEsol": -4.857, "HSE06+D3(BJ)": -2.67}, {"member": "bare InP(110)", "note": "Its own record lists a doubt, and the adatom is only metastable on the surface.", "r²SCAN+rVV10": -3.685, "rev-vdW-DF2": -3.911, "PBEsol": -4.613, "HSE06+D3(BJ)": -2.76}, {"member": "bare MgO(100)", "note": "Its own record lists a doubt.", "r²SCAN+rVV10": -1.532, "rev-vdW-DF2": -1.804, "PBEsol": -2.093, "HSE06+D3(BJ)": -1.324}, {"member": "bare NiAl(110)", "note": "Its own record lists a doubt.", "r²SCAN+rVV10": -3.645, "rev-vdW-DF2": -3.883, "RPBE": -3.236}, {"member": "bare NiSi(010), in the setting Pnma, whose b is the shortest axis", "note": "Its own record lists a doubt.", "r²SCAN+rVV10": -5.393, "rev-vdW-DF2": -5.421, "RPBE": -4.715}, {"member": "bare RuO₂(110)", "note": "Its own record lists a doubt.", "rev-vdW-DF2": -3.371, "r²SCAN+rVV10": -3.378, "RPBE": -2.631}, {"member": "bare Si(100), with buckled dimers (p(2×2))", "note": "Its own record lists a doubt, and the adatom is only metastable on the surface. A rearranged structure has an adsorption energy of -5.35 eV in r²SCAN+rVV10.", "r²SCAN+rVV10": -4.157, "rev-vdW-DF2": -4.193, "PBEsol": -5.041, "HSE06+D3(BJ)": -2.753}, {"member": "bare TaC(100)", "note": "Its own record lists a doubt.", "r²SCAN+rVV10": -3.404, "rev-vdW-DF2": -3.759, "RPBE": -3.014}, {"member": "bare TiC(100)", "note": "Its own record lists a doubt.", "r²SCAN+rVV10": -3.224, "rev-vdW-DF2": -3.563, "RPBE": -2.819}, {"member": "bare TiN(100)", "note": "Its own record lists a doubt.", "r²SCAN+rVV10": -2.648, "rev-vdW-DF2": -2.98, "RPBE": -2.184}, {"member": "bare TiN(111), ending in Ti", "note": "Its own record lists a doubt.", "rev-vdW-DF2": -4.839, "r²SCAN+rVV10": -4.5, "RPBE": -4.151}, {"member": "bare WC(0001), ending in W", "note": "Its own record lists a doubt.", "r²SCAN+rVV10": -4.547, "rev-vdW-DF2": -4.819, "RPBE": -4.109}, {"member": "bare ZrN(100)", "note": "Its own record lists a doubt.", "r²SCAN+rVV10": -3.32, "rev-vdW-DF2": -3.476, "RPBE": -2.761}, {"member": "bare anatase TiO₂(101)", "note": "Its own record lists a doubt, and the adatom is only metastable on the surface. A rearranged structure has an adsorption energy of -3.34 eV in r²SCAN+rVV10.", "r²SCAN+rVV10": -3.162, "rev-vdW-DF2": -3.032, "PBEsol": -3.68, "HSE06+D3(BJ)": -2.378}, {"member": "bare cubic TaN(100), distorted", "note": "Its own record lists a doubt, and the adatom is only metastable on the surface.", "rev-vdW-DF2": -3.555, "r²SCAN+rVV10": -3.294}, {"member": "bare monoclinic HfO₂(-111)", "note": "Its own record lists a doubt.", "r²SCAN+rVV10": -2.683, "rev-vdW-DF2": -2.801, "PBEsol": -3.428, "HSE06+D3(BJ)": -1.884}, {"member": "bare monoclinic ZrO₂(-111)", "note": "Its own record lists a doubt.", "r²SCAN+rVV10": -2.769, "rev-vdW-DF2": -2.924, "PBEsol": -3.555, "HSE06+D3(BJ)": -2.019}, {"member": "bare rutile TiO₂(110)", "note": "Its own record lists a doubt, and the adatom is only metastable on the surface.", "r²SCAN+rVV10": -2.643, "rev-vdW-DF2": -2.746, "PBEsol": -3.342, "HSE06+D3(BJ)": -2.056}, {"member": "bare tetragonal W₂N(001), of the β-Mo₂N type", "note": "Its own record lists a doubt, and the adatom is only metastable on the surface. A rearranged structure has an adsorption energy of -4.88 eV in rev-vdW-DF2.", "rev-vdW-DF2": -4.703, "r²SCAN+rVV10": -4.498, "RPBE": -3.911}, {"member": "bare wurtzite ZnO(10-10)", "note": "Its own record lists a doubt, and the adatom is only metastable on the surface. A rearranged structure has an adsorption energy of -2.86 eV in r²SCAN+rVV10.", "r²SCAN+rVV10": -2.557, "rev-vdW-DF2": -2.536, "PBEsol": -2.85, "HSE06+D3(BJ)": -2.059}, {"member": "bare α-Al₂O₃(0001)", "note": "Its own record lists a doubt.", "r²SCAN+rVV10": -2.034, "rev-vdW-DF2": -1.794, "PBEsol": -1.995, "HSE06+D3(BJ)": -1.736}, {"member": "bare β-Mo₂N(001)", "note": "Its own record lists a doubt.", "rev-vdW-DF2": -4.359, "r²SCAN+rVV10": -4.049, "RPBE": -3.523}, {"member": "bare β-Si₃N₄(0001)", "note": "Its own record lists a doubt.", "r²SCAN+rVV10": -4.461, "rev-vdW-DF2": -4.534, "PBEsol": -5.119, "HSE06+D3(BJ)": -3.96}, {"member": "bare θ-TaN(0001), ending in Ta", "note": "Its own record lists a doubt.", "rev-vdW-DF2": -5.218, "r²SCAN+rVV10": -4.964, "RPBE": -4.559}], "agreement": {"margin": 0.02, "all methods": {"on_each_member's_sign": {"agree": 29, "disagree": 0}, "on_each_pair's_order": {"agree": 367, "disagree": 30, "too_close_to_tell": 9}}, "rev-vdW-DF2 against r²SCAN+rVV10": {"on_each_member's_sign": {"agree": 29, "disagree": 0}, "on_each_pair's_order": {"agree": 383, "disagree": 12, "too_close_to_tell": 11}, "mean_difference": -0.152, "mean_absolute_difference_as_percent_of_the_mean_size": 5.7, "mean_absolute_difference_in_changes_between_members_as_percent_of_their_mean_size": 16.1}, "HSE06+D3(BJ) against r²SCAN+rVV10": {"on_each_member's_sign": {"agree": 14, "disagree": 0}, "on_each_pair's_order": {"agree": 79, "disagree": 8, "too_close_to_tell": 4}, "mean_difference": 0.679, "mean_absolute_difference_as_percent_of_the_mean_size": 22.7, "mean_absolute_difference_in_changes_between_members_as_percent_of_their_mean_size": 44.6}, "RPBE against r²SCAN+rVV10": {"on_each_member's_sign": {"agree": 14, "disagree": 0}, "on_each_pair's_order": {"agree": 82, "disagree": 8, "too_close_to_tell": 1}, "mean_difference": 0.588, "mean_absolute_difference_as_percent_of_the_mean_size": 14.0, "mean_absolute_difference_in_changes_between_members_as_percent_of_their_mean_size": 24.5}, "PBEsol against r²SCAN+rVV10": {"on_each_member's_sign": {"agree": 13, "disagree": 0}, "on_each_pair's_order": {"agree": 71, "disagree": 5, "too_close_to_tell": 2}, "mean_difference": -0.605, "mean_absolute_difference_as_percent_of_the_mean_size": 20.2, "mean_absolute_difference_in_changes_between_members_as_percent_of_their_mean_size": 30.5}}}]}